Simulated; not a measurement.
{"step": "HfH(NH)F* → Hf(NH)F* + H*", "face": "HfN(100)", "about": "Part of a network of reactions for the thermal atomic layer deposition of HfN on itself. The slab was cut from the crystal at rev-vdW-DF2's lattice (a = 4.529 Å), and is 6.9 Å thick, with its lowest 50% of atoms held and Hf and N outermost. In rev-vdW-DF2 it had the lowest surface energy of 6 endings with the film's own formula, of 6 low-index faces that aren't polar, each in its smallest cell. In rev-vdW-DF2's tests of this slab with Cl, CO and an adatom, a finer k-mesh than the energies' moved an energy of adsorption by up to 0.02 eV (1.1%), a wider cell (where the site was the same) by 0.01 eV (0.6%), and more held layers by 0.07 eV (3.0%), where the percentages are of those energies' mean size. Its low work function can bring the program's warning of density in the vacuum, but 7.5 Å more vacuum moved the energies of NH₃, NH₂ and Br by at most 0.001 eV (0.1% of their binding). Vibrations are taken on a rigid slab, so by the reduced mass the stretch of a bond to one of its N, other than H's, can be a quarter or more too low.", "method": "Plane-wave PAW DFT in our DFT code. rev-vdW-DF2 made the structures and vibrations, from starts that learned potentials proposed, and r²SCAN+rVV10, optB88-vdW and RPBE are single points on those structures. optB88-vdW is close kin to rev-vdW-DF2, so their agreement shows little, and RPBE has no dispersion, so it binds large fragments too weakly. A star marks what is adsorbed. Each fragment is alone in its cell on a clean face, where a film that grows is crowded and rough. Energies are electronic, with no zero-point energy unless they say so. The slab is Hf40N40, with its lowest 40 atoms held, in a cell of 1.03 nm² by 25 Å, with a dipole correction. Its k-mesh is 2×2 shifted for structures and 3×3 for energies, which are extrapolated from a Gaussian smearing of 0.2 eV. Each energy had a search for lower electronic states. rev-vdW-DF2's also tested for a magnet, and the other methods have spin only where it found one. Wavenumbers are with the slab held still, so by the reduced mass the stretch of a bond to one of its atoms is too low, by up to about half where that atom is much the lighter. Reactants and products are each at their lowest found, and apart, from runs that aren't among those timed here. Atoms count as bonded within 1.22 times the sum of their covalent radii plus 0.1 Å, and hollows of different stacking aren't told apart.", "search": "The learned potential PET-MAD began 18 scans and 40 guesses with the bonds half made, and refined the lowest, which it also tried at 24 other places. Another learned potential climbed from 32 copies of the lowest tops. DFT tried 1 of the lowest paths, and a lower one may exist. Moves between sites and conformers are taken to be faster than the step. One calculator jumped between all these structures, which is the likely cause of any warning on its trajectory's energy.", "known_errors": ["Against 15 barriers of small molecules on Ru, Rh, Ir and NiAl, derived from measurements (three are those of functionals that match molecular beams, one of them RPBE), the mean absolute error was 0.41 eV (46% of the mean size) in rev-vdW-DF2, 0.50 (55%) in r²SCAN+rVV10, 0.35 (39%) in optB88-vdW and 0.16 (18%) in RPBE. On average rev-vdW-DF2 put the 7 from the gas 0.56 eV (77%) too low, the 5 splittings on the surface 0.29 eV (31%) too low and the 3 recombinations 0.28 eV (22%) too high. In rev-vdW-DF2, 29 differences between them of over 0.2 eV (0.87 on average) were 58% off, and 86% had the right sign. So rev-vdW-DF2 missed our pass mark (0.2 eV and 25%, with differences under 50% off and 85% right in sign). RPBE met it. Trends between faces are barely tested. No measured case had a halogen, a precursor or a large ligand, or was on Mo or a silicide.", "In all 26 whole reactions that were checked against tabulated enthalpies (of metal halides, carbonyls and RuO₄), all four methods put the way from the gaseous precursor to the film too far uphill, by a mean 1.6 to 1.9 eV a molecule (47% to 57% of the mean size). Their spread doesn't show this error, and how it's shared among the steps is unknown.", "A random 162 steps were searched again on PET-MAD alone, about three times as hard and from another seed. In rev-vdW-DF2 its top was over 0.1 eV lower (about 14% of a typical barrier) in 24, and that much higher in 11. Only 10 of the lower ones were converged saddles that lead to the products, and those were at most 0.5 eV lower.", "As a test of the program alone, VASP made r²SCAN+rVV10 single points on the same structures for 1099 steps of smaller fragments without spin. Its barriers differed from our DFT code's by a mean 0.004 eV (0.6% of their mean size), and by at most 0.03."], "outcome": "The top is a saddle that was converged on DFT's forces, with a negative curvature along its mode. DFT relaxations from its two sides gave the structures before and after it. Those could stop at 0.05 eV/Å, so either may be a shelf and no true minimum.", "top_above_the_reactants_eV": {"rev-vdW-DF2": 0.85, "r²SCAN+rVV10": 0.76, "optB88-vdW": 0.8, "RPBE": 1.07, "range": "0.31 eV, 36% of their mean size (0.09 eV without RPBE)"}, "reaction_energy_eV": {"rev-vdW-DF2": 0.43, "r²SCAN+rVV10": 0.27, "optB88-vdW": 0.35, "RPBE": 0.56, "range": "0.29 eV, 72% of their mean size (0.16 eV without RPBE)", "signs": "agree"}, "rates": {"about": "By transition-state theory, at kT/h over the highest in free energy of the top and the two sides, with no tunnelling, diffusion or count of equivalent paths. Where two fragments meet, a constant is per site, and is to be multiplied by both coverages. The adsorbate's atoms vibrate harmonically on a rigid slab, with imaginary modes and those under 50 cm⁻¹ raised to that, which understates the entropy of what is loosely bound.", "°C": [200, 300, 400], "forward": {"rev-vdW-DF2_zero_point_change_to_the_top_eV": -0.07, "rev-vdW-DF2_prefactor_over_the_top_at_300_°C_per_s": "2.6e+12", "log10_rate_constant_per_s": {"rev-vdW-DF2": [4.0, 5.5, 6.6], "r²SCAN+rVV10": [5.0, 6.4, 7.3], "optB88-vdW": [4.6, 6.0, 7.0], "RPBE": [1.7, 3.6, 5.0], "range": [3.3, 2.8, 2.3], "range_without_RPBE": [1.0, 0.9, 0.7]}}, "backward": {"rev-vdW-DF2_zero_point_change_to_the_top_eV": -0.03, "rev-vdW-DF2_prefactor_over_the_top_at_300_°C_per_s": "6.2e+12", "log10_rate_constant_per_s": {"rev-vdW-DF2": [8.6, 9.3, 9.9], "r²SCAN+rVV10": [7.9, 8.7, 9.4], "optB88-vdW": [8.2, 9.0, 9.6], "RPBE": [7.7, 8.6, 9.2], "range": [0.9, 0.7, 0.7], "range_without_RPBE": [0.7, 0.6, 0.5]}}}, "in_rev-vdW-DF2": {"apart": {"HfH(NH)F*": "Hf to 4 Hf and 1 N; H to 1 Hf; N to 1 Hf", "Hf(NH)F*": "Hf to 4 Hf and 1 N; F to 1 Hf; N to 1 Hf", "H*": "H to 1 Hf"}, "along_the_path": {"before": {"eV_against_the_top_on_the_structures_mesh": -0.8, "parting_Hf1–H3_Å": 1.98, "bonded": "Hf to 4 Hf and 1 N; F to 1 Hf; H to 1 Hf; N to 1 Hf"}, "top": {"eV_against_the_top_on_the_structures_mesh": 0.0, "parting_Hf1–H3_Å": 3.36, "bonded": "Hf to 4 Hf and 1 N; F to 1 Hf; H to 1 Hf; N to 1 Hf"}, "after": {"eV_against_the_top_on_the_structures_mesh": -0.07, "parting_Hf1–H3_Å": 3.81, "bonded": "Hf to 4 Hf and 1 N; F to 1 Hf; H to 2 Hf; N to 1 Hf"}}, "at_the_top": {"bonds_to_the_slab_Å": {"Hf1–N(s)": [2.05], "Hf1–Hf(s)": [3.06, 3.08, 3.14, 3.21], "F2–Hf(s)": [2.2], "H3–Hf(s)": [1.99], "N4–Hf(s)": [2.15]}, "own_bonds_Å": {"Hf1–F2": 2.13, "Hf1–N4": 1.98, "N4–H5": 1.02}, "bader_charge_e": -1.08, "bader_charges_e": {"Hf1": 1.42, "F2": -0.8, "H3": -0.56, "N4": -1.49, "H5": 0.35}, "work_function_eV": {"clean": 2.87, "with_it": 3.33}, "d_band_centre_of_the_bonded_atoms_when_clean_eV": 1.44, "largest_move_of_a_slab_atom_Å": 0.25, "wavenumbers_cm-1": "348i 67 98 141 148 167 266 395 408 439 586 650 719 1236 3439", "structure_Å": "Hf1 0.00 0.00 2.05; F2 -1.02 -1.86 2.15; H3 -3.27 0.65 1.69; N4 0.78 1.82 2.21; H5 1.06 2.56 2.86; Hf(s) 2.04 -0.99 -0.03; Hf(s) -1.13 -2.04 -0.04; Hf(s) 0.94 2.16 0.10; Hf(s) -2.26 1.10 0.05; N(s) -0.11 0.07 0.01"}}, "run_times": ["a search for a fragment's poses with the learned potential PET-MAD (85 atoms): 425 s on 16 vCPUs (AMD EPYC).", "a search for a step's saddles with the learned potential PET-MAD (85 atoms): 386 s on 16 vCPUs (Intel Xeon).", "rev-vdW-DF2 search for a saddle and its ends in our DFT code, with the learned potential PET-MAD choosing the steps (85 atoms): 409 s on 16 vCPUs (AMD EPYC).", "rev-vdW-DF2 relaxation of a slab in our DFT code (80 atoms): 41 s on 16 vCPUs (AMD EPYC).", "rev-vdW-DF2 single point on a slab in our DFT code, with a search for lower electronic states, 3 runs (80 to 85 atoms): 50 to 641 s each on 16 vCPUs (AMD EPYC, Intel Xeon).", "r²SCAN+rVV10 single point on a slab in our DFT code, with a search for lower electronic states, 2 runs (80 to 85 atoms): 185 to 195 s each on 16 vCPUs (AMD EPYC).", "optB88-vdW single point on a slab in our DFT code, with a search for lower electronic states, 2 runs (80 to 85 atoms): 68 to 131 s each on 16 vCPUs (AMD EPYC, Intel Xeon).", "RPBE single point on a slab in our DFT code, with a search for lower electronic states, 2 runs (80 to 85 atoms): 60 to 117 s each on 16 vCPUs (AMD EPYC, Intel Xeon).", "searches for saddles and their ends with a learned potential, and not DFT (85 atoms): 23 s on one shared H100.", "rev-vdW-DF2 force constants of an adsorbate by finite differences in our DFT code (85 atoms): 1,045 s on 16 vCPUs (Intel Xeon)."]}